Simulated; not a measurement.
{"material": "amorphous Nb₅₈Ti₂₇Ga₁₅ oxide", "nominal_atomic_percent": {"Ga": 4.67, "Nb": 18.04, "O": 68.9, "Ti": 8.4}, "how_its_cells_were_made": "The learned potential PET-MAD-S 1.6 cooled 6 melts of about 100 atoms (starting temperature 3400 to 3900 K) at 75 to 87 K/ps, with its pressure corrected to DFT's, to 45% of their starting temperature, and then to 300 K in a few ps. VASP, in r²SCAN+rVV10 without spin, then relaxed each glass's atoms and volume at 0 K. Springs kept the hot anions from pairing. So fast a quench leaves more disorder than a real glass has, and the composition may really crystallise or unmix.", "cell": "Number 3 of 6. One cell's values scatter about the glass's.", "atoms_in_the_cell": {"Ga": 5, "Nb": 17, "O": 66, "Ti": 8}, "structure": {"method": "A learned potential's quench, last relaxed in r²SCAN+rVV10 by our DFT code.", "cubic_cell_side_angstrom": 10.774, "positions_angstrom": {"Ga": [[9.42, 6.23, 1.59], [1.04, 3.37, 9.76], [7.86, 0.9, 7.87], [2.03, 4.38, 6.89], [8.8, 6.66, 6.66]], "Nb": [[8.38, 8.1, 3.85], [1.71, 6.08, 0.99], [3.02, 8.5, 5.72], [4.83, 3.56, 4.93], [5.09, 10.04, 3.55], [5.75, 9.41, 0.02], [8.34, 3.53, 9.58], [1.68, 0.66, 3.97], [0.71, 1.41, 6.9], [3.51, 6.94, 8.68], [5.61, 7.06, 4.79], [0.57, 5.94, 4.31], [8.94, 8.45, 8.92], [9.09, 1.0, 4.43], [6.15, 5.4, 1.99], [2.63, 0.52, 9.74], [3.49, 2.97, 1.48]], "O": [[8.96, 10.11, 8.14], [3.28, 0.61, 7.92], [8.76, 9.95, 3.93], [7.4, 8.34, 10.26], [3.87, 3.01, 3.43], [2.21, 5.78, 8.02], [6.53, 8.85, 4.28], [4.98, 1.91, 1.28], [3.18, 2.14, 10.35], [5.11, 5.47, 3.84], [0.0, 1.75, 3.55], [7.02, 6.86, 2.95], [4.21, 10.42, 10.31], [0.77, 4.67, 5.55], [4.12, 8.12, 4.02], [0.79, 10.14, 2.88], [1.63, 10.05, 0.14], [8.0, 1.17, 5.96], [5.04, 1.92, 5.87], [10.03, 2.39, 6.97], [2.03, 9.98, 5.32], [8.98, 4.88, 6.76], [10.0, 0.18, 0.98], [6.72, 3.57, 2.7], [8.94, 1.4, 9.42], [0.69, 1.68, 10.48], [5.25, 9.13, 1.78], [2.87, 8.46, 7.61], [10.76, 6.07, 0.36], [4.62, 9.96, 5.64], [10.14, 9.0, 10.29], [7.52, 7.33, 8.0], [8.05, 5.08, 1.37], [9.85, 7.3, 4.9], [1.91, 1.87, 2.13], [10.03, 7.45, 7.8], [7.57, 5.19, 9.49], [1.71, 5.45, 2.86], [5.04, 8.15, 9.39], [9.78, 5.3, 3.21], [1.94, 1.89, 5.48], [3.62, 4.33, 6.01], [6.26, 0.61, 3.23], [5.94, 6.4, 0.48], [7.48, 7.0, 5.4], [4.97, 5.75, 8.64], [1.98, 4.18, 0.37], [1.64, 2.98, 8.02], [6.58, 4.13, 5.59], [10.05, 3.35, 1.42], [1.79, 7.2, 5.11], [6.88, 0.1, 0.4], [7.5, 2.82, 7.97], [10.61, 0.34, 5.47], [7.45, 2.77, 0.29], [1.34, 7.79, 1.79], [4.36, 4.63, 1.44], [0.82, 0.26, 8.47], [2.85, 6.88, 10.46], [8.52, 1.65, 2.52], [9.36, 7.98, 2.17], [8.84, 3.09, 4.49], [10.11, 3.97, 9.49], [3.46, 0.19, 3.36], [6.19, 0.17, 8.04], [4.64, 7.11, 6.33]], "Ti": [[0.45, 9.29, 1.3], [4.81, 0.48, 6.94], [0.02, 1.76, 1.63], [8.13, 3.46, 6.22], [6.39, 6.66, 9.39], [6.78, 1.57, 1.52], [8.65, 3.64, 2.68], [10.22, 0.23, 9.87]]}}, "density": {"method": "The volume that VASP's r²SCAN+rVV10 gave after the learned potential's quench.", "known_error": "It was 4% from the measured density (root mean square) in 45 oxide glasses and dense films.", "g_per_cm3": 4.47}, "thermal_conductivity": {"method": "Calculated by the harmonic theory of Allen and Feldman, in r²SCAN+rVV10 without spin, by our plane-wave PAW DFT code. That relaxed the cell's atoms again at its volume, to 0.003 eV/Å, and found its force constants by perturbation theory, at 500 eV and Γ. They were interpolated to 4×4×4 wavevectors, with the long-ranged forces of the Born charges. A mode's diffusivity sums its couplings to the others by the heat flux, and we gave that sum's delta function a Gaussian's standard deviation of 1.2 meV, which is four spacings of the lower half of the modes. The modes have Bose–Einstein statistics, and the structure is frozen at every temperature. Anharmonicity, the long free paths of sound waves, any electrons' heat and a film's interfaces are left out.", "known_error": "It usually reads low, and it failed its check on films. For about 55 bulk oxide glasses at room temperature, it gave a median 0.8 of the measured value, and 0.65 to 1.1 for eight in ten. About a quarter of those were measured as diffusivities, which we multiplied by our own heat capacities. For 19 oxide and nitride films the median was 0.8 too, but that range was 0.5 to 1.6, and it predicted the changes between one laboratory's films no better than assuming none. In–Zn and In–Ga–Zn oxides read 0.45 to 0.75, and no oxide of Hf or Zr could be checked. Other temperatures are nearly unchecked, and the cold values can be much lower still, as Si₃N₄'s was at 100 K.", "at_300_k_w_per_m_k": 0.911, "along_x_y_and_z_at_300_k_w_per_m_k": [0.912, 0.927, 0.894], "by_temperature_w_per_m_k": {"100 K": 0.448, "150 K": 0.625, "200 K": 0.751, "250 K": 0.843, "300 K": 0.911, "400 K": 0.999, "500 K": 1.05, "600 K": 1.08}}, "dielectric_response": {"method": "Perturbation theory in r²SCAN+rVV10 by our DFT code, on a shifted 2×2×2 mesh, with the ions' part from the harmonic modes at Γ. One soft mode can dominate that part in a cell.", "known_error": "These weren't themselves checked against measurements. In 356 oxide cells both constants were a median 2% above those of a method in VASP, whose static constant erred by about 25% against measured oxides. That one was 1.6 to 1.8 times too high for five of nine films with much La or Zr, and only 0.4 to 0.6 of the four highest measured constants, those of Nb₂O₅, SrTa₂O₆, LaLuO₃ and a bismuth borate.", "electronic_dielectric_constant": 4.79, "static_dielectric_constant": 27.7, "mean_born_charges_e": {"Ga": 3.49, "Nb": 6.34, "O": -2.52, "Ti": 5.16}}, "run_times": ["r²SCAN+rVV10 relaxation, perturbation theory with a field and Allen–Feldman sums in our DFT code (96 atoms): 537 s on 16 vCPUs (AMD EPYC)."]}